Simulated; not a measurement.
{"formula": "ZnIn3AsTe4", "space_group": "P1", "property": "second-order optical susceptibility", "method": {"name": "r²SCAN perturbation theory to third order, for the electrons at low frequency with the ions held, on the structure from r²SCAN+rVV10", "program": "The DFT code, with our own scripts for the figures over directions", "known_error": "In our tests on CdTe, ZnGeP₂, GaAs and ZnO, whose gaps in r²SCAN are under 1.5 eV, the largest entries were 1.2, 1.2, 1.35 and 3.2 times those measured with infrared light (ZnO's by Zu et al., arXiv:2304.14532), and a smaller entry was far rougher."}, "notes": ["The response has local fields but no excitons, and keeps r²SCAN's own gap, which is about 1.2 eV on its k-mesh, though a mesh can miss the band edges.", "d is half of χ⁽²⁾, in Voigt's notation with x along a and y in the plane of a and b. Symmetry, and Kleinman's at low frequency, gives the entries that aren't listed, and all change sign in the inverted crystal.", "A powder's d is Kurtz and Perry's root mean square over orientations, which ignores phase matching. The largest d is a size, without its sign.", "The values leave out spin–orbit coupling.", "The remaining notes are on the crystal's structure and ground state.", "Without spin–orbit coupling, a narrow gap in r²SCAN+rVV10 of a compound of Sb, Te, Hg or Tl can be too wide as well as too narrow.", "With spin–orbit coupling a gap in r²SCAN+rVV10 is usually too narrow, so it needn't be nearer the real one than the gap without."], "values": {"powder_d_pm_per_V": 94.1, "largest_d_with_pump_and_harmonic_polarised_alike_pm_per_V": 135, "light_polarised_for_that_d": "at θ = 40° from z and φ = 25° from x", "d_pm_per_V": {"d13": 91.6, "d12": -85.7, "d14": 67.1, "d11": 4.9, "d23": 3.0, "d22": 2.81, "d16": 2.18, "d33": -1.1, "d32": 0.92, "d31": 0.68}, "refractive_indices_for_light_polarised": {"at θ = 7° from z and φ = 163° from x": 3.049, "at θ = 83° from z and φ = −25° from x": 3.065, "at θ = 89° from z and φ = 65° from x": 3.079}, "miller_ratio_pm_per_V": 0.159}, "structure": {"cell": {"a": 6.144, "b": 7.514, "c": 7.537, "alpha": 80.52, "beta": 65.92, "gamma": 65.89}, "sites": [["Zn", "1a", 0, 0, 0], ["In", "1a", 0.2187, 0.3897, 0.1859], ["In", "1a", 0.6089, 0.192, 0.6133], ["In", "1a", 0.7928, 0.5871, 0.8097], ["As", "1a", 0.6764, 0.2766, 0.9063], ["Te", "1a", 0.085, 0.062, 0.2972], ["Te", "1a", 0.2682, 0.5254, 0.493], ["Te", "1a", 0.4283, 0.8893, 0.685], ["Te", "1a", 0.8185, 0.7157, 0.127]], "relaxed_in": "r²SCAN+rVV10", "starting_structure": "a guess, made by putting other elements into another crystal's structure, and relaxing or resizing it with learned potentials"}, "ground_state": {"method": "r²SCAN+rVV10", "program": "dft", "energy_above_hull_meV_per_atom": 1, "magnetic_order": "none"}, "notes_on_the_results": {"notes": ["Miller's ratio is the powder's d over the cube of the mean linear susceptibility. The run bounds its own numerical error at 0.03 pm/V in an entry of d."]}, "run_times": {"this_property": ["r²SCAN DFPT Raman tensors and χ⁽²⁾ with their ground state (9 atoms, 36 k-points, 441-point k-mesh for the density and further k-points of its own for the field's response): 1.7 h on 16 vCPUs (Intel Xeon)."]}}